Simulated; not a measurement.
{"formula": "Sr2LaGaO5", "space_group": "Fmmm", "property": "point defect", "of": {"defect": "Mg on La's site"}, "method": {"name": "HSE06 supercell at one k-point, with the atoms held where r²SCAN left them after a search in PBEsol, and corrected for its size", "program": "VASP 6.6.1, with our DFT code for the band gap and the permittivities, and pydefect 0.10.1 for the correction", "known_error": "Only two deep acceptors' levels were checked, which were 0.06 and 0.13 eV deeper than measured; it binds localised holes less deeply than our study in r²SCAN, by up to 2 eV in the widest gaps."}, "notes": ["Charges from +1 to −1 were calculated, in a supercell of 72 atoms whose images lie 9.7 Å apart. There, at one mean-value k-point, away from Γ, VASP relaxed eleven defect structures with PBEsol, and then, with r²SCAN, the best at each charge that the defect held. A relaxation stops, often at its first step in the second functional, once it is predicted to gain under 4 meV more in the first or 8 meV in the second, and that gain is counted. One that runs out of steps may have up to 50 meV left. The size correction (after Kumagai and Oba) uses a static permittivity of 36 to 53 by axis.", "This Mg has no valence electron left to give once the defect's charge is −1, so at +1 the further holes are on the host's atoms. Only the nearest neighbours are listed, so longer bonds may be left out.", "The remaining notes are on the crystal's structure and ground state.", "The gap in r²SCAN is typically 20 to 30% too narrow, by our tests."], "caution": "Some of these results are doubtful; see the notes after them.", "values": {"host_band_gap_eV": 4.99, "stable_charges": [1, -1], "transition_levels": [{"charges": "+1/-1", "above_valence_band_eV": 0.92, "below_conduction_band_eV": 4.07}]}, "structure": {"cell": {"a": 9.583, "b": 9.702, "c": 11.353}, "sites": [["Sr", "8f", 0.25, 0.25, 0.25], ["Sr", "8g", 0.1734, 0, 0], ["La", "8h", 0, 0.3208, 0], ["Ga", "8i", 0, 0, 0.2486], ["O", "8e", 0.25, 0.25, 0], ["O", "16m", 0, 0.1474, 0.1463], ["O", "16n", 0.1429, 0, 0.356]], "relaxed_in": "r²SCAN", "starting_structure": "a calculated one from the Materials Project"}, "ground_state": {"method": "r²SCAN", "program": "our DFT code", "energy_above_hull_meV_per_atom": 4, "magnetic_order": "none"}, "notes_on_the_results": {"notes": ["VASP then ran HSE06 on four of the defect's structures and on the perfect cell, with the atoms held. Those are the states that were stable in r²SCAN or might become so, and the hybrid hasn't tested any other charge. The valence-band top is the perfect cell's highest level, moved by r²SCAN's step from its k-point to the true top, and the gap of 5.0 eV is HSE06's by our DFT code.", "As the Fermi level rises through the gap, the defect's charge goes from +1 to −1. (+1/−1) lies 0.92 eV above the valence-band top and 4.07 eV below the conduction-band bottom. It takes more than one electron at once (negative U), and there the charge 0 lies 0.25 eV higher.", "Counting from the valence-band top, the study from r²SCAN's energies, in the same gap, has (+1/0) unsettled at 0.55 eV; (0/−1) at 1.11 eV. That study's energy at a charge of 0 isn't plain r²SCAN's, whose self-interaction tends to spread a carrier. The trapped hole's energy is taken from its orbital, as calculated in the same structure without that carrier.", "At a charge of −1, it has 5 O at 1.99 to 2.31 Å, where La had 8 O at 2.36 to 2.75 Å (of which 3 O are now 3.28 to 3.63 Å away), and lies 0.5 Å off the site, and one O atom has moved 0.8 Å towards the defect's site. At a charge of +1, it has 6 O at 1.99 to 2.87 Å, where La had 8 O at 2.36 to 2.75 Å (of which 2 O are now 3.45 to 3.74 Å away), and lies 0.8 Å off the site, and one O atom has moved 1.9 Å off its site, and two O have formed a bond of 1.52 Å.", "At a charge of +1, HSE06 leaves a force of 0.9 eV/Å, net of any in the perfect cell, on an atom, so that state might gain up to some tenths of an eV by relaxing. With self-interaction taken out, the study in r²SCAN traps a hole 1.11 eV from the valence-band top, at a charge of 0. Methods can differ by half an eV or more on such a carrier, even on one structure.", "Much of the conduction-band bottom lies on La, whose 4f levels r²SCAN misplaces, so the defect's levels are less sure than usual.", "HSE06 often makes so wide a gap too narrow, by a few tenths of an eV or, in the widest, by over 2 eV, so levels may lie further from one edge or both than is given, and one just inside the true gap may be missed."]}, "run_times": {"this_property": ["Our DFT code, r²SCAN single point (18 atoms, 32 k-points): 14 s on 4 vCPUs (Intel Xeon).", "Our DFT code, HSE06 single point with band energies (18 atoms, 3×3×3 k-mesh, bands at 2 k-points): 72 s on 16 vCPUs (Intel Xeon).", "Our DFT code, r²SCAN single point with band energies (18 atoms, 75 k-points, bands at 4 k-points): 26 s on 4 vCPUs (Intel Xeon).", "Our DFT code, r²SCAN DFPT Γ-point phonons, permittivity and Born charges with their ground state (18 atoms, 32 k-points, further k-points of its own for the field's response): 35 s on 16 vCPUs (AMD EPYC).", "pydefect, finite-size charge corrections, 19 runs: 2 to 3 s each on 4 vCPUs, summing to 43 s.", "Its runs, timed or not, include those on the perfect crystal, and the semilocal search for the defect's structures."]}}